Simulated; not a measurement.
{"formula": "C2H6K3O8P", "space_group": "P-1", "property": "surface energy and band edges", "of": {"face": "(0 1 0)", "termination": "half a plane of K, with H at 0.89 Å beneath it as cut"}, "method": {"name": "r²SCAN+rVV10 on a slab, with HSE06 for the band edges that are marked so", "program": "dft", "known_error": "In our tests on ten faces, ionisation energies were on average 0.4 eV off in HSE06 and 0.8 in r²SCAN, and up to 1.1 and 1.7 too low (MgO), and seven faces' affinities 0.3 and 0.4 eV off on average, and up to 0.9 and 1.2; the surface energy is untested."}, "notes": ["The band edges are the crystal's own, and leave out the face's states in the gap.", "The cut leaves half of one plane on each side, and a face that ends in a whole plane can have very different values.", "The cut breaks 18.4 K–O (2.72 to 2.96 Å) bonds per nm², for the two new faces together.", "The slab is bare and stoichiometric. A learned potential (PET-OMat) chose its cut and starting positions, from which r²SCAN+rVV10 relaxed it, with its middle held. A reconstruction may have been missed.", "The remaining notes are on the crystal's structure and ground state.", "The gap in r²SCAN+rVV10 is typically 20 to 30% too narrow, by our tests."], "structure": {"cell": {"a": 7.179, "b": 7.369, "c": 9.238, "alpha": 86.38, "beta": 79.73, "gamma": 81.03}, "sites": [["K", "2i", 0.0545, 0.1338, 0.1643], ["K", "2i", 0.2937, 0.4645, 0.7727], ["K", "2i", 0.4179, 0.9995, 0.794], ["H", "2i", 0.0565, 0.8789, 0.4227], ["H", "2i", 0.1119, 0.6383, 0.4291], ["H", "2i", 0.227, 0.3333, 0.325], ["H", "2i", 0.3093, 0.3494, 0.0725], ["H", "2i", 0.3467, 0.2299, 0.4411], ["H", "2i", 0.4735, 0.7219, 0.9885], ["C", "2i", 0.1734, 0.7653, 0.3967], ["C", "2i", 0.3234, 0.7744, 0.4926], ["P", "2i", 0.1282, 0.6881, 0.1341], ["O", "2i", 0.0673, 0.1957, 0.8472], ["O", "2i", 0.1205, 0.4867, 0.1806], ["O", "2i", 0.2475, 0.7164, 0.983], ["O", "2i", 0.2519, 0.768, 0.2436], ["O", "2i", 0.2593, 0.7916, 0.6275], ["O", "2i", 0.2658, 0.2127, 0.3689], ["O", "2i", 0.3941, 0.2532, 0.0132], ["O", "2i", 0.4973, 0.7589, 0.4339]], "relaxed_in": "r²SCAN+rVV10", "starting_structure": "a measured one from the Crystallography Open Database", "slab": {"atoms": 120, "thickness_A": 21.8, "surface_cell": {"a": 7.18, "b": 9.24, "gamma": 100.3}}}, "values": {"surface_energy_J_per_m2": 0.39, "ionisation_energy_eV": 4.75, "electron_affinity_eV": -0.65, "ionisation_energy_hse06_eV": 5.56, "electron_affinity_hse06_eV": -1.1, "filled_surface_states_above_valence_top_eV": 0.15, "tensile_surface_stress_averaged_over_directions_N_per_m": 0.0, "outer_atoms_move_out_from_slab_middle_A": {"K": -0.29}}, "ground_state": {"method": "r²SCAN+rVV10", "program": "dft", "energy_above_hull_meV_per_atom": 66, "magnetic_order": "none"}, "notes_on_the_results": {"notes": ["The slab's lowest empty level lies 0.8 eV below the crystal's conduction band. It isn't counted as a state of the face, since it is bound by under 0.7 eV, if at all, and so probably spreads into the vacuum.", "Another cut of this face gives 0.41 J/m²."]}, "run_times": {"this_property": ["The learned potential PET-OMat, first guess at the structure, which DFT may not use (40 atoms): 16 s on 4 vCPUs (AMD EPYC).", "The learned potential PET-OMat, screening and relaxations of candidate slabs, 4 runs: from 4.3 min (at most 128 atoms, 1 face) to 33 min (at most 128 atoms, 12 faces) on 16 vCPUs (AMD EPYC), summing to 56 min.", "r²SCAN+rVV10 relaxation in a fixed cell, 12 runs (cell with vacuum): from 55 s (80 atoms, 6 k-points, 11 steps) to 2.8 min (200 atoms, 4 k-points, 11 steps) on 16 vCPUs, summing to 19 min.", "r²SCAN+rVV10 single point, 20 runs: from 9 s (40 atoms, 36 k-points) to 71 s (200 atoms, 6 k-points, cell with vacuum) on 16 vCPUs (AMD EPYC), summing to 11 min.", "r²SCAN+rVV10 single point with band energies, 8 runs: from 7 s (40 atoms, 12 k-points, bands at 1 k-point) to 3.0 min (200 atoms, 6 k-points, bands at 14 k-points, cell with vacuum) on 16 vCPUs (AMD EPYC), summing to 11 min.", "HSE06 single point with band energies (40 atoms, 12 k-points, bands at 1 k-point): 19 s on 16 vCPUs (AMD EPYC).", "HSE06 single point, 5 runs (4 k-points, cell with vacuum): from 63 s (80 atoms) to 3.3 min (120 atoms) on 16 vCPUs (AMD EPYC), summing to 7.8 min.", "Together these used 28 vCPU-hours.", "These runs were for 6 cuts of its faces together."]}}